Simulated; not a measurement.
{"material": "amorphous Ga₃₀Zn₂₉In₂₁Al₂₀ oxide", "family": "amorphous oxide semiconductors", "design": {"base": "In", "second": "Al", "second_percent": 20, "third": "Zn", "third_percent": 29, "fourth": "Ga", "fourth_percent": 30}, "nominal_atomic_percent": {"Al": 8.49, "Ga": 12.74, "In": 8.92, "O": 57.54, "Zn": 12.31}, "method": "One cell of this glass, which learned potentials quenched from the melt and DFT then relaxed. One cell's values scatter about the glass's. Springs kept the hot anions from pairing. So fast a quench leaves more disorder than a real glass has, and the composition may really crystallise or unmix. VASP then calculated the cells in r²SCAN+rVV10 at one k-point, without spin. A cell counts as relaxed if no force is over 0.15 eV/Å. A learned potential proposes how the ions follow a strain or a field, and directions in which it slides are pinned. That can leave one cell's modulus a fifth too high. The moduli are Voigt's averages, an upper bound. Neighbours are counted within 1.32 times the cation's usual distance to its three nearest anions, and their means are over the cations. The mean bond length averages each kind of bond's median. The formation energy is from the elements' crystals and molecules, whose runs had their own cutoff and k-meshes, with no correction. The electrons' responses are plain r²SCAN's. ε∞ is from our DFT code, by perturbation theory on a 3×3×3 mesh, with the cells as VASP had relaxed them. The ions' part of κ is VASP's, with Born charges from a finite field at one k-point. The spectrum is VASP's, of independent electrons on a 3×3×3 mesh, with the empty bands raised by HSE06's shift. Tauc's line is fitted where α is 30,000 to 200,000 per cm, and no gap is given where it ends well below the cells' lowest transitions. The index is at 633 nm, from our DFT code's ε∞, with that spectrum's dispersion.", "check_against_measurements": {"summary": "Against measurements on dense films and bulk glasses of oxides and oxynitrides, this method's mean error, and its root-mean-square error in a change, were: density 1% low and 5% (45 cases); Young's modulus 18% low and 21% (29 cases); index 1% high and 3% (34 cases); dielectric constant κ 3% low and 37% (76 cases); Tauc gap 13% low and 23% (31 cases, and 1 with no value). Over amorphous materials of all sorts, they were 1% high and 2% for 50 bond lengths, and 1% high and 13% for 53 coordination numbers. No formation energy or thermal conductivity was compared. Those cases had ε∞ from VASP's finite field at one k-point, so the index and κ with our DFT code's ε∞ haven't been compared with measurements.", "properties": {"density": {"bar": "met", "least_change_taken_as_resolved": "12%"}, "Young's modulus": {"bar": "missed, with an error in a change of 21% (23% among films), against a bar of 11% and 64% for predicting no change", "least_change_taken_as_resolved": "26%"}, "refractive index": {"bar": "missed, with an error in a change of 4.1% among films, against a bar of 3.5% and 19% for predicting no change", "least_change_taken_as_resolved": "7%"}, "dielectric constant κ": {"bar": "missed, with an error in a change of 37% (45% among films), against a bar of 15% and 90% for predicting no change", "least_change_taken_as_resolved": "57%"}, "mean bond length": {"bar": "missed, with an error in a change of 2.7% among films, against a bar of 2% and 22% for predicting no change", "least_change_taken_as_resolved": "4%"}, "mean coordination number": {"bar": "missed, with an error in a change of 13% (15% among films), against a bar of 10% and 69% for predicting no change", "least_change_taken_as_resolved": "17%"}}}, "atoms_in_the_cell": {"Al": 8, "Ga": 13, "In": 9, "O": 58, "Zn": 13}, "density_g_per_cm3": 5.412, "youngs_modulus_gpa": 97.376, "mean_coordination": 4.814, "mean_bond_length_angstrom": 1.975, "formation_energy_ev_per_atom": -2.068, "static_dielectric_constant": 14.211, "refractive_index": 1.974, "bulk_modulus_gpa": 95.801, "shear_modulus_gpa": 36.591, "electronic_dielectric_constant": 3.76, "hse06_gap_between_levels_at_gamma_ev": 3.084, "failures": [], "structure_from_the_learned_potential": {"cubic_cell_side_angstrom": 10.681, "positions_angstrom": {"Al": [[2.848, 0.938, 6.49], [7.669, 4.001, 2.389], [7.11, 3.29, 10.107], [5.554, 7.129, 4.93], [1.309, 7.728, 1.053], [10.311, 4.554, 4.625], [9.839, 2.492, 0.952], [5.454, 8.394, 10.618]], "Ga": [[0.068, 10.125, 7.276], [9.553, 1.707, 8.826], [3.222, 8.208, 6.71], [2.545, 2.947, 3.779], [10.527, 1.804, 5.542], [0.564, 0.502, 2.968], [6.63, 5.806, 8.263], [2.626, 5.914, 3.834], [0.818, 10.47, 10.507], [1.75, 4.582, 1.012], [8.362, 1.01, 3.361], [5.52, 2.057, 4.048], [6.581, 6.102, 0.863]], "In": [[8.597, 9.143, 5.07], [3.537, 5.741, 9.464], [3.499, 0.243, 2.629], [0.965, 8.327, 4.316], [4.356, 3.977, 6.636], [7.513, 1.666, 6.681], [2.122, 2.729, 9.008], [6.367, 9.061, 7.846], [9.547, 5.708, 10.583]], "O": [[1.772, 6.223, 0.134], [3.059, 3.828, 10.593], [2.963, 4.508, 5.119], [6.02, 2.934, 5.68], [9.86, 1.823, 2.53], [0.345, 9.948, 1.559], [2.597, 4.496, 2.592], [4.986, 8.376, 6.164], [0.085, 3.063, 8.561], [8.342, 5.623, 1.65], [6.716, 8.272, 4.217], [7.546, 0.3, 5.026], [5.82, 5.718, 5.919], [6.887, 7.955, 0.941], [2.059, 8.857, 10.62], [0.034, 4.022, 0.688], [2.86, 7.462, 8.341], [4.29, 2.446, 2.751], [7.892, 2.55, 8.695], [2.103, 7.504, 2.604], [5.154, 4.75, 8.443], [8.615, 4.645, 3.956], [7.185, 2.463, 3.255], [2.548, 4.569, 7.923], [6.148, 7.432, 9.026], [10.566, 8.676, 6.172], [6.052, 4.572, 1.767], [2.247, 0.8, 9.869], [0.52, 5.796, 3.713], [4.632, 9.336, 1.515], [0.705, 3.117, 4.571], [9.678, 8.25, 3.562], [10.229, 7.447, 0.982], [8.197, 3.096, 0.824], [1.941, 10.106, 3.879], [10.114, 1.185, 10.478], [2.979, 9.972, 7.155], [10.482, 5.412, 6.19], [3.379, 1.742, 5.041], [10.032, 0.346, 4.474], [7.361, 5.128, 9.965], [9.13, 2.899, 6.045], [3.667, 1.997, 7.715], [9.215, 0.489, 7.5], [4.381, 6.703, 3.707], [5.274, 0.195, 3.715], [10.266, 6.41, 8.797], [7.976, 10.295, 2.239], [5.085, 9.774, 9.51], [5.615, 2.409, 10.291], [1.057, 0.979, 6.689], [5.98, 0.341, 7.265], [2.282, 7.163, 5.514], [4.667, 6.763, 0.357], [8.007, 8.308, 6.878], [8.074, 5.328, 7.246], [1.916, 1.647, 2.413], [0.264, 9.504, 8.957]], "Zn": [[9.569, 6.463, 2.849], [4.003, 7.585, 2.074], [5.73, 10.057, 5.327], [9.684, 4.277, 7.579], [4.641, 3.317, 1.083], [5.096, 1.17, 8.929], [9.405, 6.982, 7.127], [9.25, 9.033, 1.665], [1.031, 7.673, 9.072], [6.377, 9.292, 2.535], [1.684, 5.437, 6.486], [7.366, 4.608, 5.485], [3.125, 9.787, 9.215]]}}, "structure_relaxed_by_dft": {"cubic_cell_side_angstrom": 10.647, "positions_angstrom": {"Al": [[2.851, 0.943, 6.488], [7.632, 3.986, 2.386], [7.075, 3.296, 10.07], [5.56, 7.11, 4.917], [1.278, 7.752, 1.065], [10.277, 4.501, 4.592], [9.806, 2.488, 0.955], [5.451, 8.385, 10.585]], "Ga": [[0.053, 10.065, 7.268], [9.513, 1.691, 8.805], [3.235, 8.177, 6.684], [2.546, 2.939, 3.753], [10.503, 1.771, 5.528], [0.559, 0.497, 2.949], [6.596, 5.8, 8.199], [2.609, 5.901, 3.833], [0.828, 10.43, 10.483], [1.734, 4.6, 1.022], [8.321, 1.005, 3.352], [5.482, 2.042, 4.051], [6.571, 6.097, 0.865]], "In": [[8.545, 9.097, 5.026], [3.542, 5.73, 9.45], [3.494, 0.238, 2.562], [0.973, 8.346, 4.306], [4.329, 3.946, 6.633], [7.488, 1.671, 6.66], [2.107, 2.738, 8.992], [6.383, 9.061, 7.836], [9.502, 5.686, 10.531]], "O": [[1.766, 6.244, 0.138], [3.045, 3.841, 10.56], [2.955, 4.485, 5.111], [6.002, 2.935, 5.674], [9.823, 1.83, 2.537], [0.332, 9.873, 1.568], [2.638, 4.491, 2.57], [5.004, 8.365, 6.136], [0.084, 3.039, 8.515], [8.321, 5.598, 1.645], [6.749, 8.173, 4.159], [7.503, 0.298, 5.013], [5.785, 5.712, 5.943], [6.914, 7.959, 0.912], [2.085, 8.856, 10.612], [0.031, 4.009, 0.673], [2.889, 7.46, 8.338], [4.268, 2.421, 2.733], [7.859, 2.551, 8.664], [2.079, 7.497, 2.608], [5.142, 4.709, 8.438], [8.58, 4.615, 3.935], [7.142, 2.454, 3.242], [2.529, 4.578, 7.913], [6.107, 7.422, 8.984], [10.539, 8.615, 6.16], [6.018, 4.575, 1.791], [2.25, 0.808, 9.834], [0.522, 5.713, 3.647], [4.621, 9.311, 1.485], [0.72, 3.076, 4.548], [9.666, 8.218, 3.539], [10.176, 7.431, 0.923], [8.164, 3.085, 0.818], [1.97, 10.104, 3.875], [10.081, 1.17, 10.461], [3.001, 9.946, 7.132], [10.445, 5.392, 6.133], [3.404, 1.759, 5.05], [10.0, 0.302, 4.466], [7.34, 5.127, 9.925], [9.109, 2.884, 6.011], [3.656, 2.008, 7.706], [9.154, 0.456, 7.491], [4.366, 6.696, 3.709], [5.241, 0.164, 3.7], [10.242, 6.335, 8.736], [7.938, 10.265, 2.219], [5.097, 9.773, 9.49], [5.595, 2.405, 10.287], [1.061, 0.953, 6.686], [5.943, 0.358, 7.24], [2.265, 7.138, 5.497], [4.668, 6.754, 0.367], [7.979, 8.274, 6.845], [8.053, 5.307, 7.205], [1.904, 1.644, 2.363], [0.252, 9.435, 8.951]], "Zn": [[9.523, 6.434, 2.858], [3.975, 7.566, 2.072], [5.643, 10.092, 5.367], [9.665, 4.283, 7.563], [4.604, 3.338, 1.091], [5.064, 1.169, 8.935], [9.401, 6.963, 7.068], [9.157, 8.964, 1.618], [1.038, 7.6, 9.049], [6.339, 9.267, 2.549], [1.668, 5.422, 6.467], [7.335, 4.584, 5.467], [3.128, 9.736, 9.184]]}}, "run_times": ["r²SCAN response to a field in our DFT code, 4 runs (99 to 101 atoms): 25 to 26 s each on one H100."]}